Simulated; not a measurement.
{"reaction": "SiH2Me2 → SiHMe + CH4", "what": "Reductive elimination of H–Me from dimethylsilane, in the gas", "ligands": {"Me": "methyl"}, "about": "Each species is calculated as one uncharged molecule in vacuum, in its lowest form found, whatever its form in a real solid, liquid or vapour. Molecules are chosen to fill series, and some have never been made.", "series": ["Reductive elimination of H–X from SiH2X2, in the gas"], "method": {"program": "The DFT code, in Gaussian basis sets, with all electrons and scalar relativity (X2C).", "structures": "Shapes, conformers and spins were searched with the learned potential OrbMol-v2. The lowest few of each spin were then relaxed in PBE0-D3(BJ), which also gave the harmonic vibrations. That used x2c-TZVPPall on C and H, and the energies' basis on other atoms.", "energies": "Single points on those structures, each with a search for lower electronic states, in x2c-TZVPPall (quadruple zeta from K on) with added diffuse functions, and with no counterpoise correction. Open shells are unrestricted, and so is a singlet where that lowers it. Each species has the spin that is lowest in ωB97M-V, which is the main method. ωB97M(2) is a double hybrid.", "CCSD(T)": "On restricted Hartree–Fock orbitals, in x2c-TZVPPall, plus MP2's change on going to x2c-QZVPPall with added diffuse functions. Hf to Hg instead have cc-pwCVTZ-PP and cc-pwCVQZ-PP, with core potentials. The valence is correlated, with any shells just under it, and the rest is frozen. It isn't extrapolated to a complete basis.", "thermal_terms": "An ideal gas at 1 bar, of rigid rotors with PBE0-D3(BJ)'s unscaled harmonic vibrations. The entropy of modes under about 100 cm⁻¹ is damped by Grimme's formula. Only one conformer counts, so entropies and free energies of floppy molecules are rough. All the methods share these terms, and the spin–orbit shift.", "charges_and_bond_orders": "Intrinsic charges and spin populations come from the DFT code's own form of intrinsic atomic orbitals, and bond orders are Wiberg–Mayer indices in similar orbitals.", "spin_orbit_coupling": "Only degenerate radicals' first-order lowering is counted, from their PBE0 orbitals, or for a free atom from the DFT code's built-in PBE atom."}, "check_against_measurements": "On 16 measured enthalpies of reductive elimination (of H2, CH4, SiH4 or a halogen, mostly from groups 13 and 14), ωB97M-V is off by a mean of 11 kJ/mol (3.7%), and passes the marks that were set beforehand. Its changes between like molecules are 14% off, and 16 of the 16 clear ones have the right sign. The other methods' mean errors are PBE0-D3(BJ) 2.6% on 17, r²SCAN-D4 5.1% on 17, ωB97M(2) 2.3%, CCSD(T) 2.1% on 17. Cases that the two ωB97M functionals were probably fitted to don't count for those.", "check_of_the_search": "Of 139 random reactions that were searched again, with 2.5 times the effort and other random starts, 0 of 263 species and 2 of 32 saddles came out over 4 kJ/mol lower. The largest fall in a barrier was 41 kJ/mol (13%). The reaction enthalpies moved by a mean of 0.1 kJ/mol (0.04%). That leaves out 1 whose repeat hadn't ended.", "products_less_reactants": {"enthalpy_at_298_K_kJ_per_mol": {"ωB97M-V": 218.8, "PBE0-D3(BJ)": 232.1, "r²SCAN-D4": 237.7, "ωB97M(2)": 222.7, "CCSD(T)": 219.8}, "agreement": "The 5 values agree on its sign. They span 19 kJ/mol, or 9% of ωB97M-V's.", "its_parts_kJ_per_mol": {"ωB97M-V electronic energy": 222.8, "spin–orbit shift": 0.0, "PBE0-D3(BJ) zero-point energy": -9.6, "heating to 298 K": 5.6}, "PBE0-D3(BJ)_entropy_at_298_K_J_per_mol_K": 150, "ωB97M-V_Gibbs_energy_at_1_bar_kJ_per_mol": {"298 K": 174, "500 K": 144, "700 K": 115}, "D3(BJ)_dispersion's_part_of_PBE0's_value_kJ_per_mol": 6.2}, "barrier": {"path": "One step, in the reactant's spin, in which a hydrogen moves from the centre to the ligand, which leaves. No other mechanism was searched, and one may be faster.", "search": "It's the lowest found in 16 tries with the learned potential OrbMol-v2, refined in PBE0-D3(BJ). It was followed downhill to both sides in PBE0-D3(BJ) too.", "check_against_measurements": "A check on 9 measured activation energies (of β-hydride elimination from alkyls of B, Al and Ga, and of the decay of SiH4, Si2H6 and GeH4) missed its marks, as only 5 gave a saddle in PBE0. With ωB97M-V added for such saddles, 9 of the same cases give one, and ωB97M-V is off by a mean of 10 kJ/mol (6.3%), and most on Si2H6, whose saddle lies under its products. Its changes between like molecules are 83% off, and too few are clear for a verdict.", "from_the_separate_reactants_to_the_saddle_without_tunnelling": {"enthalpy_at_298_K_kJ_per_mol": {"ωB97M-V": 310.6, "PBE0-D3(BJ)": 297.1, "r²SCAN-D4": 292.1, "ωB97M(2)": 316.1, "CCSD(T)": 308.4}, "agreement": "The 5 values agree on its sign. They span 24 kJ/mol, or 8% of ωB97M-V's.", "its_parts_kJ_per_mol": {"ωB97M-V electronic energy": 317.0, "spin–orbit shift": 0.0, "PBE0-D3(BJ) zero-point energy": -6.9, "heating to 298 K": 0.5}, "PBE0-D3(BJ)_entropy_at_298_K_J_per_mol_K": 17, "ωB97M-V_Gibbs_energy_at_1_bar_kJ_per_mol": {"298 K": 306, "500 K": 303, "700 K": 300}, "D3(BJ)_dispersion's_part_of_PBE0's_value_kJ_per_mol": -0.5}, "saddle_in_PBE0-D3(BJ)": {"imaginary_wavenumber_cm⁻¹": 1221, "breaking": [{"bond": "Si–H", "length_Å": 1.518, "order": 0.67}, {"bond": "Si–C", "length_Å": 2.235, "order": 0.73}], "forming": [{"bond": "C–H", "length_Å": 1.496, "order": 0.28}], "moving_hydrogen's_intrinsic_charge_e": 0.09, "centre's_intrinsic_charge_e": 0.39, "atoms_Å": "Si 0.000 0.000 0.000; H 1.041 -1.037 -0.249; H 0.103 1.105 -1.036; C 0.071 0.580 1.793; H 1.086 0.581 2.198; H -0.549 -0.064 2.420; H -0.335 1.591 1.868; C 1.502 1.504 -0.690; H 1.190 2.546 -0.749; H 1.992 1.190 -1.608; H 2.158 1.370 0.168"}}, "rates": {"method": "Transition-state theory for this one path, with no tunnelling or recrossing. It's capped where the step or its reverse would outrun the collisions of hard spheres 5 Å across. It's the forward rate alone, in the high-pressure limit, so a small molecule at a reactor's pressure can be far slower, and a surface far faster. The rates aren't checked against measurements, and an error of 10 kJ/mol changes one 8-fold at 300 °C. The methods share their entropies, whose error can be tenfold too, and isn't in the spread.", "200 °C": {"log10_of_the_rate_per_s": {"ωB97M-V": -20.5, "PBE0-D3(BJ)": -19.0, "r²SCAN-D4": -18.4, "ωB97M(2)": -21.1, "CCSD(T)": -20.2}, "spread_across_methods_in_powers_of_ten": 2.7, "in_ωB97M-V": {"set_by": "the saddle", "ΔH_kJ_per_mol": 310, "log10_of_the_prefactor_of_exp(−ΔH/RT)_per_s": 13.8}}, "300 °C": {"log10_of_the_rate_per_s": {"ωB97M-V": -14.4, "PBE0-D3(BJ)": -13.2, "r²SCAN-D4": -12.7, "ωB97M(2)": -14.9, "CCSD(T)": -14.2}, "spread_across_methods_in_powers_of_ten": 2.2, "in_ωB97M-V": {"set_by": "the saddle", "ΔH_kJ_per_mol": 310, "log10_of_the_prefactor_of_exp(−ΔH/RT)_per_s": 13.8}}, "400 °C": {"log10_of_the_rate_per_s": {"ωB97M-V": -10.2, "PBE0-D3(BJ)": -9.1, "r²SCAN-D4": -8.7, "ωB97M(2)": -10.6, "CCSD(T)": -10.0}, "spread_across_methods_in_powers_of_ten": 1.9, "in_ωB97M-V": {"set_by": "the saddle", "ΔH_kJ_per_mol": 309, "log10_of_the_prefactor_of_exp(−ΔH/RT)_per_s": 13.8}}}, "species": [{"species": "SiH2Me2", "name": "dimethylsilane", "formula": "C2H8Si", "spin": "singlet", "starts_relaxed": {"by the learned potential": 16, "by DFT, until clearly higher": 1}, "in_PBE0-D3(BJ)": {"bonds_to_the_centre": [{"ligand": "H", "count": 2, "distances_Å": {"Si–H": 1.491}, "bond_order": 0.94, "relaxed_force_constant_N_per_m": 275, "ligand's_intrinsic_charge_e": -0.14}, {"ligand": "Me", "count": 2, "distances_Å": {"Si–C": 1.871}, "bond_order": 0.93, "relaxed_force_constant_N_per_m": 288, "ligand's_intrinsic_charge_e": -0.28}], "angles_degrees": {"C–Si–C": [111], "C–Si–H": [110], "H–Si–H": [107]}, "centre's_charge_e": {"intrinsic": 0.84, "Bader": 2.77}, "dipole_moment_D": 0.8, "highest_filled_level_eV": -8.82, "orbital_gap_eV": 8.66, "zero_point_energy_kJ_per_mol": 236.2, "entropy_at_298_K_J_per_mol_K": 297, "strongest_harmonic_infrared_bands_[cm⁻¹,km/mol]": [[877, 70], [920, 219], [956, 93], [1276, 45], [2192, 272]], "atoms_Å": "Si 0.000 0.000 0.000; H 0.494 -1.394 -0.186; H -1.256 0.135 -0.792; C -0.367 0.297 1.811; H 0.536 0.181 2.414; H -1.112 -0.409 2.181; H -0.752 1.306 1.969; C 1.277 1.207 -0.643; H 0.927 2.236 -0.537; H 1.488 1.031 -1.699; H 2.215 1.111 -0.091"}}, {"species": "SiHMe", "name": "hydrido(methyl)silicon", "formula": "CH4Si", "spin": "singlet", "spins_tried": ["singlet", "triplet"], "starts_relaxed": {"by the learned potential": 30, "by DFT, until clearly higher": 6}, "in_PBE0-D3(BJ)": {"bonds_to_the_centre": [{"ligand": "H", "count": 1, "distances_Å": {"Si–H": 1.53}, "bond_order": 0.96, "relaxed_force_constant_N_per_m": 230, "ligand's_intrinsic_charge_e": -0.14}, {"ligand": "Me", "count": 1, "distances_Å": {"Si–C": 1.892}, "bond_order": 1.0, "relaxed_force_constant_N_per_m": 252, "ligand's_intrinsic_charge_e": -0.27}], "angles_degrees": {"C–Si–H": [94]}, "centre's_charge_e": {"intrinsic": 0.41, "Bader": 1.39}, "dipole_moment_D": 1.16, "highest_filled_level_eV": -6.32, "orbital_gap_eV": 3.77, "zero_point_energy_kJ_per_mol": 109.2, "entropy_at_298_K_J_per_mol_K": 261, "strongest_harmonic_infrared_bands_[cm⁻¹,km/mol]": [[674, 59], [939, 69], [1237, 26], [1436, 11], [2004, 295]], "atoms_Å": "Si 0.000 0.000 0.000; H -0.340 -1.492 0.002; C 0.431 0.044 -1.842; H -0.429 -0.299 -2.429; H 1.232 -0.676 -2.049; H 0.735 1.028 -2.199"}}, {"species": "CH4", "name": "methane", "formula": "CH4", "smiles": "C", "spin": "singlet"}], "run_times": ["search over shapes, conformers and spins, with the learned potential OrbMol-v2, 3 runs (5 to 11 atoms): 17 to 18 s each on 4 vCPUs (AMD EPYC).", "PBE0-D3(BJ) relaxations and vibrations, in the DFT code, 3 runs (5 to 11 atoms): 7 to 35 s each on 4 vCPUs (AMD EPYC).", "single points in four functionals, with PBE0's charges and bond orders, in the DFT code, 4 runs (5 to 11 atoms): 14 to 60 s each on 4 vCPUs (AMD EPYC).", "CCSD(T) in a triple-zeta basis, and MP2 in a quadruple-zeta one, in the DFT code, 2 runs (11 atoms): 11 to 19 s each on 8 vCPUs (AMD EPYC).", "CCSD(T) in a triple-zeta basis, and MP2 in a quadruple-zeta one, in the DFT code, 2 runs (5 to 6 atoms): 5 to 12 s each on 4 vCPUs (AMD EPYC).", "search for the saddle point, with the learned potential OrbMol-v2 (11 atoms): 109 s on 4 vCPUs (AMD EPYC).", "PBE0-D3(BJ) saddle search and vibrations, in the DFT code (11 atoms): 71 s on 4 vCPUs (AMD EPYC)."]}